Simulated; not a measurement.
{"formula": "TiTa3Ga2C2", "space_group": "P3m1", "property": "Bader charges", "method": {"name": "r²SCAN, with Bader's analysis of the density", "program": "our DFT code", "known_error": "In our tests on over 100 crystals, our DFT code's and VASP's mean charges of an element differed by 0.01 e in the median, and by about 0.3 e at most, in perchlorates, where our DFT code's match a calculation with all the electrons."}, "notes": ["Sites are numbered by element in the order of the structure's list, and are given only where an element's atoms differ by 0.05 e or more.", "A Bader charge is not an oxidation state: in a salt it's usually smaller, and in an alloy it also counts how the atoms share the space.", "Our own script averages the atoms' charges, and gives any maximum of the density on a bond between two like atoms of a non-metal or metalloid to those atoms.", "Electrons between the atoms, as in an electride, count as an atom's unless the density has a maximum there.", "The values leave out spin–orbit coupling."], "structure": {"cell": {"a": 3.089, "c": 13.548}, "sites": [["Ti", "1a", 0, 0, 0], ["Ta", "1a", 0, 0, 0.3197], ["Ta", "1b", "1/3", "2/3", 0.5024], ["Ta", "1b", "1/3", "2/3", 0.8233], ["Ga", "1a", 0, 0, 0.6627], ["Ga", "1b", "1/3", "2/3", 0.1581], ["C", "1c", "2/3", "1/3", 0.4108], ["C", "1c", "2/3", "1/3", 0.9164]], "relaxed_in": "r²SCAN", "starting_structure": "a calculated one, made by putting other elements into a structure from the Materials Project or the Crystallography Open Database and relaxing it with the learned potential PET-OMat"}, "values": {"mean_charges_e": {"Ti": 1.51, "Ta": 1.33, "Ga": -0.73, "C": -2.01}, "charges_of_unlike_sites_e": {"Ga1": -0.67, "Ga2": -0.79}, "mean_basin_volumes_Å3": {"Ti": 9.6, "Ta": 13.8, "Ga": 19.1, "C": 11.4}}, "ground_state": {"method": "r²SCAN", "program": "our DFT code", "energy_above_hull_meV_per_atom": 10, "magnetic_order": "none"}, "notes_on_the_results": {"notes": ["The remaining notes are on the crystal's structure and ground state.", "The crystal lies 10 meV per atom above another structure of this formula, one from our own calculations in space group Pmc2_1."]}, "run_times": {"this_property": ["Our DFT code, r²SCAN single point with Bader charges (8 atoms, 972 k-points): 30 s on 4 vCPUs (AMD EPYC)."]}}